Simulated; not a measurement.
{"formula": "BaSr2RhIn", "space_group": "P4/mmm", "property": "electric field gradients and quadrupole couplings", "method": {"name": "r²SCAN", "program": "dft", "known_error": "These runs use the DFT code's usual PAW data, as the ground state did."}, "notes": ["The gradients are for atoms at rest. Vzz is the tensor's principal value of largest size. A coupling is the size of eQVzz/h, for the isotope's tabulated quadrupole moment Q (Stone, IAEA, INDC(NDS)-0833, 2021).", "Spin–orbit coupling is left out, which can move the gradients at and beside In. In our tests it moved some heavy elements' by next to nothing, and Bi's in Bi₂Se₃ by over half.", "The gradients are those of the magnetic state, whose order, uneven filling of the orbitals or slight distortion can give a site a gradient or an asymmetry that the structure's symmetry forbids. Where it makes a site's atoms differ, the largest is given. An NQR line leaves out the hyperfine field of that order, which would split it."], "caution": "Some of these results are doubtful; see the notes after them.", "values": {"sites": {"Ba": {"Vzz_1e21_V_per_m2": 1.79, "asymmetry": 0.0, "isotope": "137Ba", "quadrupole_coupling_size_MHz": 10.2, "highest_NQR_line_MHz": 5.1}, "Sr": {"Vzz_1e21_V_per_m2": -10.3, "asymmetry": 0.09, "isotope": "87Sr", "quadrupole_coupling_size_MHz": 76.2, "highest_NQR_line_MHz": 12.7}, "Rh": {"Vzz_1e21_V_per_m2": -15.1, "asymmetry": 0.0}, "In": {"Vzz_1e21_V_per_m2": -27.4, "asymmetry": 0.0, "Vzz_axis": "along c (towards a neighbouring Rh)", "isotope": "115In", "quadrupole_coupling_size_MHz": 512, "highest_NQR_line_MHz": 85.4}}}, "structure": {"cell": {"a": 5.75, "c": 5.429}, "sites": [["Ba", "1a", 0, 0, 0], ["Sr", "2e", 0, 0.5, 0.5], ["Rh", "1d", 0.5, 0.5, 0.5], ["In", "1c", 0.5, 0.5, 0]], "relaxed_in": "r²SCAN", "starting_structure": "a calculated one from the Alexandria database"}, "ground_state": {"method": "r²SCAN", "program": "dft", "energy_above_hull_meV_per_atom": 97, "magnetic_order": "ferromagnetic"}, "notes_on_the_results": {"notes": ["By Löwdin's projections in the DFT code, In's p orbital along the axis of Vzz holds 0.93 electrons, and the two across it 0.68 each on average. These counts move charge from anions to cations, so they compare only between sites with like neighbours, and to about 0.03 electron. In our tests such counts followed large changes of a gradient, but not always those of about 10%.", "At Ba, Sr and Rh, a coarser mesh of k-points may change the gradient by up to a quarter, or by 0.04 × 10²¹ V/m² where it is small.", "The remaining notes are on the crystal's structure and ground state.", "DFT often gives a metal weak moments that the real one lacks, so this one's may not be real."]}, "run_times": {"this_property": ["r²SCAN single point with electric field gradients, 3 runs (5 atoms, 2,156 k-points, spin-polarised): 3.2 to 4.3 min each on 4 vCPUs (Intel Xeon), summing to 12 min.", "r²SCAN search for the lowest filling of the orbitals with electric field gradients (5 atoms, 2,156 k-points, spin-polarised): 2.8 min on 4 vCPUs (Intel Xeon).", "r²SCAN single point with electric field gradients on a coarser k-mesh as a check, 3 runs (5 atoms, 1,024 k-points, spin-polarised): 93 s to 3.1 min each on 4 vCPUs (Intel Xeon), summing to 6.4 min.", "r²SCAN search for the lowest filling of the orbitals with electric field gradients on a coarser k-mesh as a check (5 atoms, 1,024 k-points, spin-polarised): 5.3 min on 4 vCPUs (Intel Xeon).", "r²SCAN single point, 2 runs (5 atoms, 490 k-points, spin-polarised): 85 s to 2.1 min each on 4 vCPUs.", "Together these used 2.0 vCPU-hours."]}}